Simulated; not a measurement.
{"formula": "Ag4Ni2F9", "space_group": "C2/c", "property": "relaxed structure and formation energy", "method": {"name": "r²SCAN+U (U = 2.4 eV on Ni)", "program": "dft", "known_error": "On oxides and halides with a U in our tests, it missed measured formation enthalpies by 0.03 eV per atom and volumes by 1% on average. Its competing phases and elements may have used any of our builds. Put on one zero, their energies agreed within 0.13 meV per atom in nine of ten, but about one magnetic run in fifty ended in another state."}, "notes": ["A learned potential took the relaxation's first steps, and DFT finished it. No distortion of lower symmetry was looked for, except any that an order of spins or orbitals brings, so the crystal may be unstable against one.", "The hull is built from a list of measured and predicted phases of these elements, in the same method. Most of those were relaxed by a learned potential and then loosely by DFT, which in a few left the potential's cell as it was.", "The energies of the metals with a U, and of O₂, F₂ and Cl₂, each have a shift that is fitted to measured formation enthalpies.", "In our tests on fluorides of Cr and Co, the method favoured the metal's higher valence by about 0.2 eV per metal atom, which bears on the energy above the hull.", "The states at the Fermi level are averaged over about 0.1 eV.", "A label such as Ag1 counts that element's sites, in the structure's order.", "The formation energy is relative to fcc Ag, Ni's fitted energy and F₂'s fitted energy.", "Our list of phases has no other structure of this formula, so none was compared.", "r²SCAN+U can choose the wrong magnetic order, or give one to a crystal that really has none."], "caution": "Some of these results are doubtful; see the notes after them.", "structure": {"cell": {"a": 9.985, "b": 5.706, "c": 14.872, "beta": 96.17}, "sites": [["Ag", "8f", 0.1632, 0.0182, 0.1862], ["Ag", "8f", 0.1787, 0.0312, 0.4823], ["Ni", "8f", 0.0052, 0.4898, 0.845], ["F", "4e", 0, 0.7693, 0.25], ["F", "8f", 0.0019, 0.2019, 0.4078], ["F", "8f", 0.1317, 0.3737, 0.2564], ["F", "8f", 0.1394, 0.3306, 0.5999], ["F", "8f", 0.1599, 0.3555, 0.9222]], "relaxed_in": "r²SCAN+U (U = 2.4 eV on Ni)", "before_relaxation": {"source": "a calculated one from the Alexandria database", "space_group": "C2/c", "cell": {"a": 10.069, "b": 5.807, "c": 15.347, "beta": 96.67}, "sites": [["Ag", "8f", 0.1607, 0.0191, 0.1846], ["Ag", "8f", 0.1835, 0.0324, 0.4792], ["Ni", "8f", 0.0066, 0.4883, 0.8437], ["F", "4e", 0, 0.7665, 0.25], ["F", "8f", 0.0062, 0.2047, 0.4046], ["F", "8f", 0.1335, 0.3744, 0.2551], ["F", "8f", 0.1357, 0.3259, 0.6013], ["F", "8f", 0.1625, 0.3564, 0.92]]}}, "values": {"formation_energy_eV_per_atom": -1.607, "energy_above_hull_meV_per_atom": 64, "band_gap_eV": 0.0, "states_at_fermi_level_per_eV_per_atom": 0.47, "unenhanced_sommerfeld_coefficient_mJ_per_K2_per_mol_of_atoms": 1.12, "density_g_per_cm3": 5.68, "volume_Å3_per_atom": 14.04, "magnetic_order": "ferromagnetic", "kind_of_order_is_decided_in_this_method": false, "net_moment_μB_per_formula_unit": 3.0, "dimensions_of_bonding": 3, "is_polar": false, "nearest_neighbours_Å": {"Ni–F": 1.96, "Ag–F": 2.21}, "neighbours": {"Ag1": "6 F at 2.29 to 2.62 Å and 1 Ag at 3.07 Å [AgF₆ octahedron, uneven bonds, angles 72 to 108°]", "Ag2": "6 F (5 at 2.21 to 2.51 and 1 at 2.89 Å) and 2 Ag at 2.89 and 3.07 Å [AgF₆ octahedron, uneven bonds, angles 76 to 108°]", "Ni": "6 F at 1.96 to 2.08 Å [NiF₆ octahedron, angles 78 to 99°]", "F1 and F3": "2 Ni at 2.04 to 2.08 Å (86 to 87° apart) and 2 Ag at 2.29 to 2.43 Å", "F2": "1 Ni at 1.99 Å and 3 Ag (1 at 2.21, 1 at 2.30 and 1 at 2.89 Å)", "F4 and F5": "1 Ni at 1.96 to 1.98 Å and 3 Ag at 2.26 to 2.62 Å"}, "shortest_distances_of_other_pairs_Å": {"Ni–Ni": 2.82, "Ag–Ni": 3.28}, "lowest_mixture_of_other_formulas": [{"formula": "AgNiF3", "space_group": "I4/mcm", "share_of_atoms": 0.667, "formation_energy_eV_per_atom": -1.866, "structure_is_from": "our own calculations"}, {"formula": "Ag3F4", "space_group": "I-42d", "share_of_atoms": 0.233, "formation_energy_eV_per_atom": -1.253, "structure_is_by_analogy": true}, {"formula": "AgF2", "space_group": "Pbca", "share_of_atoms": 0.1, "formation_energy_eV_per_atom": -1.342, "structure_is_from": "the Materials Project"}], "energy_above_that_mixture_meV_per_atom": 64}, "notes_on_the_results": {"notes": ["In a separate calculation of its elastic constants at 0 K, a strain lowered the structure's energy, so it came out mechanically unstable. These values are for it undistorted.", "Through its 6 F, Ag1 shares a face with 1 Ag, edges with 3 Ni, and corners with 6 Ag (Ag–F–Ag 108 to 126°) and 3 Ni. Through its 6 F, Ag2 shares a face with 1 Ag, edges with 3 Ag, and corners with 3 Ag (Ag–F–Ag 117 to 126°) and 6 Ni. Through its 6 F, Ni shares a face with 1 Ni, edges with 3 Ag, and corners with 9 Ag.", "The magnetic order is undecided, since the lowest states are too close to rank with confidence.", "Occupations of the d shells' natural orbitals, out of 1 for each spin, with U = 2.4 eV on Ni: Ni, majority 1.00 × 4, 0.99 and minority 1.00 × 3, 0.11, 0.10.", "The electrons with a U may settle in several states, and this is the lowest that a search found in this cell.", "Its Fermi level lies about 0.1 eV below a gap of about 1.8 eV, with 2 holes between them for every 30 atoms.", "The crystal comes out as a metal with its U, which suits insulators: a U favours moments, and an order of charges or orbitals that would open a gap can be missed."]}, "run_times": {"relaxation_and_ground_state": ["The learned potential PET-OMat, first guess at the structure, which DFT may not use (30 atoms): 10 s on 4 vCPUs (AMD EPYC).", "r²SCAN+U single point, 80 runs: from 9 s (30 atoms, 50 k-points, light settings) to 3.6 min (30 atoms, 225 k-points, spin-polarised) on 16 vCPUs (AMD EPYC), summing to 60 min.", "r²SCAN+U single point, 2 runs (30 atoms, 15 k-points, spin-polarised, light settings): 25 to 27 s each on 4 vCPUs (AMD EPYC).", "r²SCAN+U search for the lowest filling of the orbitals, 2 runs (30 atoms, 9 k-points, spin-polarised, light settings): 34 s to 4.8 min each on 4 vCPUs (AMD EPYC).", "r²SCAN+U relaxation (30 atoms, 98 k-points, spin-polarised, 6 steps): 64 s on 16 vCPUs (AMD EPYC).", "r²SCAN+U single point (30 atoms, 50 k-points, spin-polarised, light settings): 5.8 min on 16 vCPUs (AMD EPYC).", "r²SCAN+U single point with band energies, 2 runs (30 atoms, 225 k-points, spin-polarised): 55 s (bands at 5 k-points) and 2.0 min (bands at 164 k-points) on 16 vCPUs (AMD EPYC).", "Together these used 19 vCPU-hours."]}}